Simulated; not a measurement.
{"formula": "CsCeCu2As2", "space_group": "P-3m1", "property": "magnetic ground state among collinear orders", "method": {"name": "r²SCAN", "program": "dft", "known_error": "On compounds of Ce, Yb and the actinides in our tests, it told rightly whether a magnet has a net moment or is an antiferromagnet in 29 of 41, and gave moments to 30 of 43 that have no magnetic order. Its competing phases and elements may have used any of our builds. Put on one zero, their energies agreed within 0.13 meV per atom in nine of ten, but about one magnetic run in fifty ended in another state."}, "notes": ["The moments are spins alone, and a site's is that within a sphere whose radius is about 0.4 of its atom's shortest bond.", "The polarisation is averaged over about 0.1 eV.", "r²SCAN leaves the 4f electron of trivalent Ce at the Fermi level, which can make an insulator a metal. A partly filled 4f shell has several states in r²SCAN, and a calculation can end in one that is up to 0.1 eV per atom above the lowest.", "r²SCAN can give a metal moments that are too large, or that the real one lacks, and can choose the wrong order.", "The moment on Ce is the spin alone, without the orbital moment, which opposes the spin and is usually larger."], "caution": "Some of these results are doubtful; see the notes after them.", "structure": {"cell": {"a": 4.225, "c": 9.636}, "sites": [["Cs", "1a", 0, 0, 0], ["Ce", "1b", 0, 0, 0.5], ["Cu", "2d", "1/3", "2/3", 0.2968], ["As", "2d", "1/3", "2/3", 0.698]], "relaxed_in": "r²SCAN", "starting_structure": "a calculated one from the Alexandria database"}, "values": {"magnetic_order": "ferromagnetic", "kind_of_order_is_decided_in_this_method": false, "net_moment_μB_per_formula_unit": 1.0, "magnetisation_T": 0.079, "site_moments_μB": {"Ce": 0.95}, "spin_polarisation_at_fermi_level_percent": 64, "list_of_orders": [{"order": "parallel spins", "energy_meV_per_magnetic_atom": 0}, {"order": "spins opposed in none of the Ce–Ce pairs at 4.22 Å, none at 7.32 Å and all at 9.64 Å", "energy_meV_per_magnetic_atom": 0.3}, {"order": "spins opposed in 2/3 of the Ce–Ce pairs at 4.22 Å, 2/3 at 7.32 Å and all at 9.64 Å", "energy_meV_per_magnetic_atom": 2.2}, {"order": "spins opposed in 2/3 of the Ce–Ce pairs at 4.22 Å, 2/3 at 7.32 Å and none at 9.64 Å", "energy_meV_per_magnetic_atom": 2.2}]}, "ground_state": {"method": "r²SCAN", "program": "dft", "energy_above_hull_meV_per_atom": 0}, "notes_on_the_results": {"notes": ["By their coarse meshes of k-points, the list's energies can be several meV off.", "The magnetic order is undecided, since the lowest states are too close to rank with confidence. One of them has opposed spins and no net moment, and the values are for another.", "This is the lowest state found from six collinear starts. The list's distances and energies, per Ce, are from rougher runs with fewer k-points, on the structure relaxed from parallel spins. With the full k-points, and relaxed only where that promised a gain, the best other state lies 0.1 meV per Ce higher. The list leaves out further states, from +2.8 up.", "The ground state's bands, in r²SCAN, touch or overlap only slightly, and that functional can close a real gap."]}}